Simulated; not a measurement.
{"formula": "Mg2ZnIn", "space_group": "Pmmm", "property": "Bader charges", "method": {"name": "r²SCAN, with Bader's analysis of the density", "program": "our DFT code", "known_error": "In our tests on over 100 crystals, our DFT code's and VASP's mean charges of an element differed by 0.01 e in the median, and by about 0.3 e at most, in perchlorates, where our DFT code's match a calculation with all the electrons."}, "notes": ["A Bader charge is not an oxidation state: in a salt it's usually smaller, and in an alloy it also counts how the atoms share the space.", "Our own script averages the atoms' charges, and gives any maximum of the density on a bond between two like atoms of a non-metal or metalloid to those atoms.", "Electrons between the atoms, as in an electride, count as an atom's unless the density has a maximum there."], "caution": "The crystal's structure or ground state is in some doubt; see the notes after the results.", "values": {"mean_charges_e": {"Mg": 1.47, "Zn": -1.48, "In": -1.45}, "mean_basin_volumes_Å3": {"Mg": 7.4, "Zn": 30.2, "In": 35.5}}, "structure": {"cell": {"a": 3.12, "b": 4.127, "c": 6.249}, "sites": [["Mg", "2q", 0, 0, 0.2342], ["Zn", "1f", 0.5, 0.5, 0], ["In", "1h", 0.5, 0.5, 0.5]], "relaxed_in": "r²SCAN", "starting_structure": "a calculated one from the Alexandria database"}, "ground_state": {"method": "r²SCAN", "program": "our DFT code", "energy_above_hull_meV_per_atom": 75, "magnetic_order": "none"}, "notes_on_the_results": {"notes": ["The remaining notes are on the crystal's structure and ground state.", "The crystal's relaxation began in space group P2/m with 4 atoms in the primitive cell, and ended within 0.03 Å of the higher symmetry of space group Pmmm.", "Started from a learned potential's guess instead, DFT relaxes the crystal into another form, with space group P4/mmm and 20.13 Å³ per atom, which is 20 meV per atom lower.", "Another structure of this formula, one from Alexandria in space group P4/mmm, lies 19 meV per atom below the crystal."]}, "run_times": {"this_property": ["Our DFT code, r²SCAN single point with Bader charges (4 atoms, 2,640 k-points): 36 s on 4 vCPUs (Intel Xeon)."]}}